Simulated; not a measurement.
{"formula": "La6NiRhIr2", "space_group": "R3", "property": "orbital make-up of the electronic states", "method": {"name": "r²SCAN, with Löwdin's projections of the states", "program": "our DFT code", "known_error": "In our tests on 61 crystals, our DFT code and VASP agreed within 0.05 eV on a centre and 1 point on a share nine times in ten, but another choice of orbitals often changes a share by 10 to 60% of itself, and typically moves a centre by 0.1 eV, or by 0.3 for an early metal's d and 0.7 for a metal's p."}, "notes": ["Our DFT code projects the states on free atoms' orbitals, made orthogonal by Löwdin's method, and our own script averages over energy, so counts and shares are approximate.", "A shell's centre is the mean energy of the middle 80% of its filled states, over all its element's atoms, and its marks are the means around their 10% and 90% points. Its count includes its share of the bonds, so a formally empty shell has one too.", "Energies are from the Fermi level, and states are counted down to −12 eV, or −17 for La 5d. A shell may have gaps between its marks, so its centre is a mean and needn't be a level. Weight in a distant band can pull a mark far out, and the centre too.", "Densities of states are of both spins, and are converged to about 5%, except beside narrow peaks and in dips. Those at the Fermi level are averaged over about 0.1 eV, so beside a steep edge they take in its tail.", "The rest of the states lies in shells that aren't named, such as most elements' outer s, or in no orbital, as between the atoms. Most metals' empty p shells aren't projected on, so their neighbours' counts and shares take in part of that weight.", "The d shell of La is wide enough to take in part of the neighbours' states, so its weight in the filled states and at the Fermi level can be too high.", "The f shell of La is empty in the free atom, so its count is mixed in from other states, and its weight in the filled states and at the Fermi level depends much on the projection.", "These states are calculated without spin–orbit coupling, which would split Ir 5d."], "values": {"filled_shells": {"La 5d": {"electrons_per_atom": 2.1, "centre_eV": -2.18, "lower_mark_eV": -3.6, "upper_mark_eV": -0.4}, "La 4f": {"electrons_per_atom": 0.2, "centre_eV": -2.12, "lower_mark_eV": -3.3, "upper_mark_eV": -0.4}, "Ni 3d": {"electrons_per_atom": 8.9, "centre_eV": -1.98, "lower_mark_eV": -2.6, "upper_mark_eV": -1.7}, "Rh 4d": {"electrons_per_atom": 8.4, "centre_eV": -2.62, "lower_mark_eV": -3.5, "upper_mark_eV": -1.9}, "Ir 5d": {"electrons_per_atom": 8.0, "centre_eV": -2.79, "lower_mark_eV": -3.5, "upper_mark_eV": -1.9}}, "states_at_the_fermi_level_per_eV_per_atom": 0.7, "mean_states_per_eV_per_atom_in_ranges_from_the_fermi_level": {"−1.5 to 0 eV": 0.47, "−0.3 to 0 eV": 0.47, "0 to 0.3 eV": 0.78, "0 to 1.5 eV": 1.23}, "shares_at_the_fermi_level_percent": {"La 5d": 61, "La 4f": 7, "Ir 5d": 5, "Ni 3d": 3, "Rh 4d": 2, "the rest": 22}, "states_at_the_fermi_level_per_eV_per_atom_of_its_element": {"La 5d": 0.71, "La 4f": 0.076, "Ni 3d": 0.23, "Rh 4d": 0.17, "Ir 5d": 0.16}}, "structure": {"cell": {"a": 7.188, "c": 19.744}, "sites": [["La", "9b", 0.0016, 0.3368, 0], ["La", "9b", 0.004, 0.6686, 0.8342], ["Ni", "3a", 0, 0, 0.4258], ["Rh", "3a", 0, 0, 0.9204], ["Ir", "3a", 0, 0, 0.0802], ["Ir", "3a", 0, 0, 0.5809]], "relaxed_in": "r²SCAN", "starting_structure": "a calculated one from the Alexandria database"}, "ground_state": {"method": "r²SCAN", "program": "our DFT code", "energy_above_hull_meV_per_atom": 44, "magnetic_order": "none"}, "notes_on_the_results": {"notes": ["Within 1.5 eV of the Fermi level the density of states, per eV and atom and averaged over about 0.1 eV, is highest (1.79) at +1.00 eV. Within 1.5 eV of the Fermi level it is lowest (0.28) at −1.40 eV."]}, "run_times": {"this_property": ["Our DFT code, r²SCAN single point with density of states (10 atoms, 6×6×6 k-mesh, 11×11×11 k-mesh for the density of states): 81 s on 16 vCPUs (AMD EPYC)."]}}